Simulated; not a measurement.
{"formula": "LaAuGa2", "space_group": "Cmcm", "property": "Bader charges", "method": {"name": "r²SCAN, with Bader's analysis of the density", "program": "our DFT code", "known_error": "In our tests on over 100 crystals, our DFT code's and VASP's mean charges of an element differed by 0.01 e in the median, and by about 0.3 e at most, in perchlorates, where our DFT code's match a calculation with all the electrons."}, "notes": ["Sites are numbered by element in the order of the structure's list, and are given only where an element's atoms differ by 0.05 e or more.", "A Bader charge is not an oxidation state: in a salt it's usually smaller, and in an alloy it also counts how the atoms share the space.", "Our own script averages the atoms' charges, and gives any maximum of the density on a bond between two like atoms of a non-metal or metalloid to those atoms.", "Electrons between the atoms, as in an electride, count as an atom's unless the density has a maximum there.", "The values leave out spin–orbit coupling."], "structure": {"cell": {"a": 4.427, "b": 18.237, "c": 4.372}, "sites": [["La", "4c", 0, 0.1077, 0.25], ["Au", "4c", 0, 0.3278, 0.25], ["Ga", "4c", 0, 0.467, 0.25], ["Ga", "4c", 0, 0.7508, 0.25]], "relaxed_in": "r²SCAN", "starting_structure": "a calculated one from the Alexandria database"}, "values": {"mean_charges_e": {"La": 1.58, "Au": -1.36, "Ga": -0.11}, "charges_of_unlike_sites_e": {"Ga1": -0.52, "Ga2": 0.29}, "mean_basin_volumes_Å3": {"La": 23.1, "Au": 25.9, "Ga": 19.6}}, "ground_state": {"method": "r²SCAN", "program": "our DFT code", "energy_above_hull_meV_per_atom": 9, "magnetic_order": "none"}, "run_times": {"this_property": ["Our DFT code, r²SCAN single point with Bader charges (8 atoms, 512 k-points): 44 s on 4 vCPUs (AMD EPYC)."]}}